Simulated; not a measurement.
{"material": "amorphous SiO₂/largely crystalline HfO₂ with an oxide layer of 50% Be and 50% Nb", "family": "dipole layers between amorphous silica and largely crystalline hafnia", "design": {"dopant": "Nb", "codopant": "Be", "share": 50}, "added_cations_1e14_per_cm2": {"Be": 3.63, "Nb": 3.63}, "method": "Learned potentials made this structure. NEP89 quenched the two films, and PET-MAD relaxed them, and then, with every mass set to 25 u, melted the middle of the stack at 5000 K, held it at 3200 K for 4.5 ps, cooled it to 1400 K in 9 ps and then to 100 K, and relaxed it. r²SCAN at 500 eV (PAW, Γ point, dipole correction) then relaxed it for up to 12 steps, towards 0.12 eV/Å. Atoms tagged 0 stayed where the potentials put them, and those tagged 2 moved as one body. The undoped stacks' and crystalline oxides' values were calculated beforehand in the DFT code, with the same PAW files. A threshold shift is the vacuum step of a blank, which is the same stack with a layer of HfO₂, less this stack's.", "check_against_measurements": "This method missed its check: for six elements, differences between mean shifts were 0.32 V off, where 0.25 was allowed and predicting no change gives 0.44. That supports a large change's direction, and not its size. The other quantities are unchecked. No measured shift was compared for Be. No measured shift was compared for Nb.", "limits": "There is no silicon channel, gate metal or fixed charge, and the layer was put at the interface by hand. The potentials have no explicit long-range electrostatics. PET-MAD's energies favour large dipoles more than r²SCAN's do, so it probably exaggerates differences between layers. The slab's free faces can set its gap. The melt's height is fixed by an assumed volume for each oxide, which the added thickness mostly repeats.", "note": "This is one small glass. Its step scatters from glass to glass by 0.6 to 1.2 V, depending on the layer, so only the mean of many is a prediction. A state's shares are as the DFT code divides it among the atoms, and another division would give other shares.", "zero_of_the_shifts": "The blank only adds HfO₂ to HfO₂, which should shift nothing, yet its vacuum step lies 0.26 ± 0.05 V from that of the stack with no layer, for an unknown cause. So the zero of these shifts is unsure by about that much, and those from the blank were mostly more negative than the measured ones. This layer's mean shift is negative from the blank and positive from the stack with no layer, so the calculation doesn't show which way it moves a threshold.", "threshold_shift_of_all_cells_V": {"mean": -0.103, "standard_error": 0.074, "cells": 126, "mean_from_the_stack_with_no_layer": 0.166}, "r2SCAN": {"vacuum_step_hafnia_less_silica_eV": -2.031, "slab_gap_eV": 2.989, "highest_filled_state_shares": {"O": 0.94, "Si": 0.04, "Hf": 0.0, "Be": 0.02, "Nb": 0.0}, "lowest_empty_state_shares": {"O": 0.31, "Si": 0.0, "Hf": 0.08, "Be": 0.01, "Nb": 0.6}, "threshold_shift_V": 0.569, "largest_force_left_eV_per_angstrom": 0.096, "dopants": {"Be": {"effective_coordination_number": 3.21, "oxygen_bond_angstrom": 1.579, "share_of_its_oxygens_on_Si": 0.58, "share_of_its_oxygens_on_Hf": 0.33}, "Nb": {"effective_coordination_number": 4.79, "oxygen_bond_angstrom": 1.925, "share_of_its_oxygens_on_Si": 0.29, "share_of_its_oxygens_on_Hf": 0.67}}, "Si_O_Si_bridges": 40, "oxygens_on_one_Si": 16, "O_O_bonds": 0}, "structure_from_the_learned_potentials": {"cell_angstrom": [10.5, 10.5, 29.0], "elements": "O Si O O O O O O O O O O O Si Si Si O O Si Si O O O O Si Si O Si Si O Si O Si O O O O Si O Si Si O O O Si O O O O O Si O O O O O O O Si O Si O Si O O Si Si Si Si O O O Hf O O Hf Hf O O O O O O O O O O O O Hf O O O Hf O Hf O O O O O O Hf O Hf O O Hf Hf Hf O O Hf O O O Hf Hf O O O O Hf O Hf Hf O Hf O Hf O Hf O O Hf Hf O O O Hf O O O Hf O O O O O Be Be Be Nb Be O O O O O Nb O O Nb O O Nb", "tags": "0110011100010000110011011111000110010011100000101001011000011110001100111112112222211121222111121121222111221121222211221121212211222112221112121111111111111111111111", "positions_angstrom": [[9.02, 7.674, 6.275], [1.125, 8.893, 11.534], [2.916, 6.388, 11.213], [6.569, 7.898, 8.884], [5.704, 0.952, 7.926], [2.365, 10.194, 15.114], [5.071, 1.835, 15.863], [2.878, 1.581, 9.95], [7.184, 9.766, 6.337], [5.627, 4.313, 5.709], [6.888, 3.154, 7.593], [1.085, 2.798, 11.259], [9.786, 10.264, 6.234], [10.114, 6.482, 6.613], [3.222, 9.884, 6.555], [6.782, 3.162, 5.965], [8.453, 8.171, 10.826], [10.355, 9.408, 12.371], [4.653, 4.762, 6.974], [9.652, 3.538, 6.249], [5.721, 6.258, 10.655], [0.742, 7.562, 10.688], [3.261, 10.345, 8.107], [5.746, 2.75, 9.955], [5.698, 7.259, 11.938], [1.782, 6.508, 10.028], [1.787, 9.865, 10.417], [2.99, 6.824, 12.757], [9.175, 4.836, 8.871], [6.327, 1.685, 5.474], [5.993, 0.391, 6.402], [7.036, 10.226, 10.173], [5.394, 3.432, 15.824], [0.166, 2.249, 6.108], [3.303, 5.57, 6.55], [0.171, 4.764, 12.592], [5.41, 5.811, 7.94], [2.508, 6.942, 6.967], [5.298, 8.783, 11.468], [5.422, 2.617, 11.538], [7.713, 8.872, 9.562], [2.224, 7.022, 8.559], [3.272, 8.268, 6.474], [9.987, 6.098, 8.205], [8.67, 9.215, 6.765], [1.891, 0.118, 5.933], [7.062, 7.222, 12.803], [4.352, 3.371, 7.811], [5.339, 0.992, 11.815], [10.084, 5.055, 5.802], [0.534, 0.724, 6.637], [9.456, 4.173, 10.315], [1.067, 7.062, 6.255], [2.238, 1.118, 12.664], [0.015, 4.881, 15.278], [8.748, 9.251, 8.387], [8.274, 3.358, 5.393], [9.363, 3.619, 7.832], [5.638, 2.512, 8.399], [3.846, 3.069, 11.816], [6.178, 10.157, 11.552], [4.562, 6.871, 13.037], [0.34, 4.214, 11.13], [4.597, 10.316, 5.834], [0.81, 0.624, 8.266], [6.348, 6.304, 9.14], [2.55, 2.173, 11.428], [5.086, 8.732, 16.581], [2.168, 0.381, 9.156], [7.698, 5.417, 9.135], [1.734, 4.017, 17.746], [1.248, 5.009, 10.009], [2.006, 8.134, 15.195], [6.949, 8.85, 19.933], [7.166, 6.15, 19.741], [2.027, 0.825, 23.174], [2.114, 10.305, 19.507], [0.242, 8.648, 16.013], [3.776, 7.224, 23.606], [3.776, 10.031, 23.546], [7.275, 10.033, 23.554], [7.278, 1.974, 23.605], [3.776, 4.782, 23.552], [5.639, 2.015, 18.496], [8.076, 3.5, 19.388], [0.334, 6.284, 19.134], [9.016, 4.828, 21.598], [1.559, 6.627, 16.712], [9.025, 7.549, 21.79], [9.026, 0.827, 23.176], [5.525, 10.076, 21.593], [7.417, 0.652, 16.441], [3.748, 8.084, 15.996], [5.547, 0.02, 19.519], [0.286, 8.812, 19.918], [2.027, 6.076, 23.179], [9.462, 0.9, 17.876], [8.784, 5.847, 17.396], [9.015, 10.077, 21.592], [8.214, 4.71, 14.214], [7.274, 4.784, 23.56], [5.525, 4.828, 21.597], [5.528, 0.826, 23.178], [3.429, 3.571, 19.831], [5.511, 7.223, 19.441], [3.714, 6.254, 19.374], [3.776, 1.972, 23.604], [0.277, 3.412, 22.078], [0.376, 2.392, 18.44], [2.134, 5.146, 19.517], [2.024, 4.824, 21.596], [9.455, 3.136, 17.07], [3.778, 8.662, 22.075], [2.027, 2.297, 21.787], [5.526, 7.549, 21.793], [2.024, 10.072, 21.591], [2.004, 4.776, 15.832], [8.85, 5.288, 19.487], [0.274, 10.031, 23.544], [0.277, 7.224, 23.604], [4.086, 8.883, 19.933], [0.363, 0.883, 19.859], [0.277, 8.661, 22.074], [2.168, 8.308, 12.82], [7.276, 3.417, 22.081], [9.15, 10.135, 19.51], [7.278, 7.225, 23.607], [3.777, 3.413, 22.078], [0.314, 3.735, 19.93], [7.598, 2.137, 17.964], [0.278, 1.972, 23.603], [9.025, 6.078, 23.182], [5.529, 2.299, 21.792], [4.099, 4.029, 16.7], [9.193, 10.115, 16.127], [5.527, 6.077, 23.182], [9.026, 2.301, 21.79], [0.275, 4.782, 23.549], [9.215, 8.836, 17.895], [3.733, 2.518, 18.208], [5.063, 10.109, 17.502], [2.026, 7.546, 21.789], [2.02, 2.852, 15.121], [7.276, 8.666, 22.078], [2.371, 6.218, 14.176], [10.321, 0.849, 14.968], [3.739, 0.942, 19.737], [2.038, 1.353, 17.944], [1.916, 8.945, 18.02], [6.917, 9.512, 14.289], [6.774, 4.181, 13.574], [5.831, 0.5, 16.177], [0.445, 7.853, 17.943], [9.759, 5.31, 13.666], [7.173, 9.932, 12.825], [9.661, 6.914, 13.482], [6.555, 3.388, 12.316], [7.485, 0.797, 19.55], [5.548, 4.238, 14.485], [1.584, 1.178, 14.439], [6.926, 3.639, 16.576], [5.79, 7.628, 17.518], [8.772, 4.576, 16.074], [8.337, 9.027, 14.685], [5.778, 9.516, 15.295], [8.73, 8.261, 12.77]]}, "structure_after_r2SCAN": {"cell_angstrom": [10.5, 10.5, 29.0], "elements": "O Si O O O O O O O O O O O Si Si Si O O Si Si O O O O Si Si O Si Si O Si O Si O O O O Si O Si Si O O O Si O O O O O Si O O O O O O O Si O Si O Si O O Si Si Si Si O O O Hf O O Hf Hf O O O O O O O O O O O O Hf O O O Hf O Hf O O O O O O Hf O Hf O O Hf Hf Hf O O Hf O O O Hf Hf O O O O Hf O Hf Hf O Hf O Hf O Hf O O Hf Hf O O O Hf O O O Hf O O O O O Be Be Be Nb Be O O O O O Nb O O Nb O O Nb", "tags": "0110011100010000110011011111000110010011100000101001011000011110001100111112112222211121222111121121222111221121222211221121212211222112221112121111111111111111111111", "positions_angstrom": [[9.02, 7.674, 6.275], [1.129, 8.923, 11.495], [2.951, 6.451, 11.177], [6.569, 7.898, 8.884], [5.704, 0.952, 7.926], [2.382, 10.372, 15.084], [5.135, 2.11, 15.612], [2.858, 1.627, 9.905], [7.184, 9.766, 6.337], [5.627, 4.313, 5.709], [6.888, 3.154, 7.593], [1.115, 2.838, 11.326], [9.786, 10.264, 6.234], [10.114, 6.482, 6.613], [3.222, 9.884, 6.555], [6.782, 3.162, 5.965], [8.447, 8.229, 10.797], [10.364, 9.494, 12.292], [4.653, 4.762, 6.974], [9.652, 3.538, 6.249], [5.756, 6.271, 10.673], [0.746, 7.568, 10.684], [3.261, 10.345, 8.107], [5.777, 2.791, 9.942], [5.73, 7.323, 11.916], [1.796, 6.524, 10.018], [1.827, 9.867, 10.397], [3.028, 6.929, 12.699], [9.175, 4.836, 8.871], [6.327, 1.685, 5.474], [5.993, 0.391, 6.402], [6.999, 10.271, 10.064], [5.446, 3.706, 15.6], [0.166, 2.249, 6.108], [3.303, 5.57, 6.55], [0.296, 4.94, 12.505], [5.41, 5.811, 7.94], [2.508, 6.942, 6.967], [5.32, 8.827, 11.412], [5.439, 2.638, 11.511], [7.691, 8.899, 9.529], [2.224, 7.022, 8.559], [3.272, 8.268, 6.474], [9.987, 6.098, 8.205], [8.67, 9.215, 6.765], [1.891, 0.118, 5.933], [7.081, 7.324, 12.799], [4.352, 3.371, 7.811], [5.282, 1.014, 11.738], [10.084, 5.055, 5.802], [0.534, 0.724, 6.637], [9.502, 4.197, 10.316], [1.067, 7.062, 6.255], [2.342, 1.129, 12.598], [0.052, 5.048, 15.143], [8.748, 9.251, 8.387], [8.274, 3.358, 5.393], [9.363, 3.619, 7.832], [5.638, 2.512, 8.399], [3.875, 3.139, 11.767], [6.168, 10.217, 11.448], [4.585, 6.983, 13.009], [0.403, 4.259, 11.096], [4.597, 10.316, 5.834], [0.81, 0.624, 8.266], [6.348, 6.304, 9.14], [2.593, 2.218, 11.386], [5.141, 8.993, 16.376], [2.168, 0.381, 9.156], [7.698, 5.417, 9.135], [1.831, 4.219, 17.578], [1.322, 5.005, 9.964], [2.054, 8.313, 15.116], [7.042, 9.162, 19.691], [7.281, 6.48, 19.536], [2.111, 1.131, 22.921], [2.192, 10.548, 19.234], [0.24, 8.836, 15.838], [3.86, 7.53, 23.352], [3.86, 10.337, 23.293], [7.359, 10.339, 23.301], [7.362, 2.28, 23.351], [3.86, 5.087, 23.298], [5.684, 2.275, 18.25], [7.985, 3.791, 19.276], [0.384, 6.538, 18.961], [9.1, 5.134, 21.345], [1.595, 6.824, 16.584], [9.109, 7.855, 21.537], [9.11, 1.133, 22.923], [5.609, 10.382, 21.339], [7.456, 0.912, 16.254], [3.84, 8.261, 15.815], [5.609, 0.322, 19.278], [0.357, 9.087, 19.666], [2.111, 6.382, 22.925], [9.521, 1.168, 17.654], [8.84, 6.169, 17.177], [9.099, 10.383, 21.339], [8.294, 4.833, 14.021], [7.358, 5.09, 23.306], [5.609, 5.134, 21.344], [5.612, 1.132, 22.925], [3.515, 3.863, 19.602], [5.605, 7.501, 19.218], [3.802, 6.534, 19.134], [3.86, 2.278, 23.351], [0.361, 3.718, 21.825], [0.452, 2.627, 18.239], [2.22, 5.437, 19.275], [2.108, 5.129, 21.343], [9.464, 3.478, 17.007], [3.862, 8.968, 21.822], [2.111, 2.603, 21.533], [5.61, 7.855, 21.54], [2.108, 10.378, 21.338], [2.064, 4.96, 15.665], [8.906, 5.524, 19.248], [0.358, 10.337, 23.291], [0.361, 7.53, 23.351], [4.164, 9.169, 19.683], [0.443, 1.138, 19.631], [0.361, 8.967, 21.821], [2.194, 8.404, 12.765], [7.36, 3.723, 21.828], [9.177, 10.407, 19.278], [7.362, 7.531, 23.353], [3.861, 3.719, 21.825], [0.344, 3.999, 19.694], [7.653, 2.432, 17.777], [0.362, 2.278, 23.35], [9.109, 6.384, 22.928], [5.613, 2.605, 21.539], [4.148, 4.288, 16.47], [9.219, 10.338, 15.952], [5.611, 6.383, 22.929], [9.11, 2.607, 21.537], [0.359, 5.088, 23.296], [9.223, 9.088, 17.711], [3.776, 2.779, 17.992], [5.087, 10.382, 17.282], [2.11, 7.852, 21.535], [2.058, 3.04, 14.976], [7.36, 8.972, 21.825], [2.408, 6.34, 14.106], [10.36, 1.045, 14.79], [3.791, 1.224, 19.504], [2.101, 1.578, 17.698], [1.959, 9.168, 17.753], [6.953, 9.729, 14.136], [6.863, 4.307, 13.414], [5.876, 0.776, 15.962], [0.453, 8.097, 17.769], [9.849, 5.454, 13.552], [7.225, 10.061, 12.673], [9.704, 7.042, 13.433], [6.613, 3.32, 12.309], [7.547, 1.099, 19.341], [5.629, 4.544, 14.285], [1.646, 1.335, 14.338], [6.962, 3.914, 16.383], [5.907, 7.927, 17.311], [8.79, 4.855, 15.892], [8.339, 9.208, 14.578], [5.786, 9.799, 15.083], [8.743, 8.371, 12.716]]}, "run_times": ["melt and quench of 2 cells with the learned potential PET-MAD, 64 runs (166 atoms): 3,505 to 8,430 s each on 4 vCPUs (AMD EPYC).", "r²SCAN relaxation, 128 runs (166 atoms): 115 to 928 s each on 16 vCPUs (AMD EPYC, Intel Xeon).", "HSE06 single point, 4 runs (166 atoms): 408 to 660 s each on 16 vCPUs (AMD EPYC, Intel Xeon)."]}